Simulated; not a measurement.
{"formula": "Hg3CrO2F6", "space_group": "R-3m", "property": "effective masses", "method": {"name": "r²SCAN+U+rVV10 without spin–orbit coupling or phonons, as the bare bands' conductivity masses, averaged over each edge's carriers at 300 K", "program": "The DFT code and BoltzTraP2 26.3.1", "known_error": "Our tests don't cover masses that fail their checks, or that are from a gap under 0.1 eV."}, "notes": ["These masses can depend strongly on the U, and with the same U two codes differed by a quarter in one of our tests. Real carriers in such a crystal may hop as small polarons, which are left out.", "The remaining notes are on the crystal's structure and ground state.", "In our tests on five chlorides and bromides, the gap in r²SCAN with a U was up to 1.5 eV too narrow. We have tested no fluoride, whose gap may be several eV too narrow.", "r²SCAN+U+rVV10 can choose the wrong magnetic order, or give one to a crystal that really has none."], "caution": "Some of these results are doubtful; see the notes after them.", "structure": {"cell": {"a": 7.188, "c": 11.13}, "sites": [["Hg", "9d", 0.5, 0, 0.5], ["Cr", "3b", 0, 0, 0.5], ["O", "6c", 0, 0, 0.1571], ["F", "18h", 0.1193, 0.8807, 0.5961]], "relaxed_in": "r²SCAN+U+rVV10 (U = 1 eV on Cr)", "starting_structure": "a calculated one, made by putting other elements into a structure from the Materials Project or the Crystallography Open Database and relaxing it with the learned potential PET-OMat"}, "values": {"electron_mass_mₑ": null, "hole_mass_mₑ": null}, "ground_state": {"method": "r²SCAN+U+rVV10", "program": "dft", "energy_above_hull_meV_per_atom": 11, "magnetic_order": "ferromagnetic", "kind_of_order_is_decided_in_this_method": false}, "notes_on_the_results": {"notes": ["Carrier masses, by BoltzTraP2 on the DFT code's bands in r²SCAN+U+rVV10 without spin–orbit coupling, whose gap is 0.07 eV. They are averaged over the carriers in all of a band edge's valleys at 300 K, with one relaxation time. Below, k is in the reciprocal axes of the conventional cell. The figures in these notes are only a guide, and aren't given as values.", "Electrons, whose edge lies at a point near k = (0.01, 0.01, 0.76): 3.42 mₑ in the ab plane and 3.49 along c, with a harmonic mean of 3.44. Their density-of-states mass, that of one band with both spins which would hold as many carriers as all their valleys do, is 3.41 mₑ. At the edge's own wavevector, the next band of its spin lies 2.17 eV higher. Among the states within 0.1 eV of the edge, that vertical distance falls to about 1.53 eV. The other spin's edge lies about 1.33 eV higher.", "Holes, whose edge lies at a point near k = (0.01, 0.01, 0.76): 1.64 mₑ in the ab plane and 2.88 along c, with a harmonic mean of 1.91. Their density-of-states mass, that of one band with both spins which would hold as many carriers as all their valleys do, is 2.73 mₑ. At the edge's own wavevector, the next band of its spin lies 0.37 eV lower. Among the states within 0.1 eV of the edge, that vertical distance falls to about 0.17 eV. The other spin's edge lies about 0.01 eV lower.", "With a gap under 0.1 eV the masses are unsure, since a slight error in the levels could close it, or change a light mass greatly.", "The remaining notes are on the crystal's structure and ground state.", "The magnetic order is undecided, since the lowest states are too close to rank with confidence.", "The Cr ions lie on a symmetry axis and, by a rough count from the net moment, may have their d level partly filled, and no run started from a Jahn–Teller distortion that alternates from ion to ion. So r²SCAN+U+rVV10 could have missed a gap that needs such a distortion, or an order of the orbitals or charges."]}, "run_times": {"this_property": ["r²SCAN+U+rVV10 single point with band energies, 6 runs (12 atoms, 640 k-points, spin-polarised): from 16 s (bands at 2 k-points) to 89 s (bands at 320 k-points) on 16 vCPUs, summing to 4.6 min.", "BoltzTraP2, band interpolation and Boltzmann transport (12 atoms, 5 bands, 477 irreducible k-points): 6 s on 4 vCPUs (Intel Xeon).", "Together these used 74 vCPU-minutes."]}}